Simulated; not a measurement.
{"formula": "Ca2RhIr3P4", "space_group": "P-4m2", "property": "plasma frequency and Fermi velocity", "method": {"name": "r²SCAN", "program": "Our DFT code and BoltzTraP2 26.3.1", "known_error": "In our tests on 28 metals, its plasma frequencies missed the measured ones by 13% in the median and were mostly too high, most of all in the magnets Fe and FeSn, at 1.7 and 2.6 times the measured."}, "notes": ["BoltzTraP2 interpolated the bands from 312 irreducible k-points. The sums over the Fermi surface are at 300 K, without spin–orbit coupling. The plasma frequency is Drude's, unscreened. All electrons are taken to have one mean free path λ, which isn't calculated. Correlations that make electrons heavier are left out."], "values": {"plasma_frequency_eV": 3.81, "rms_fermi_velocity_1e5_m_per_s": 5.25, "resistivity_times_mean_free_path_1e-16_ohm_m2": 19.1, "lowest_plasma_frequency_eV": 1.75, "highest_plasma_frequency_eV": 4.49, "resistivity_times_mean_free_path_along_best_axis_1e-16_ohm_m2": 13.7, "resistivity_times_mean_free_path_along_worst_axis_1e-16_ohm_m2": 90.9}, "structure": {"cell": {"a": 4.117, "c": 9.52}, "sites": [["Ca", "2g", 0, 0.5, 0.2596], ["Rh", "1a", 0, 0, 0], ["Ir", "1b", 0.5, 0.5, 0], ["Ir", "2g", 0, 0.5, 0.6171], ["P", "1c", 0.5, 0.5, 0.5], ["P", "1d", 0, 0, 0.5], ["P", "2g", 0, 0.5, 0.8631]], "relaxed_in": "r²SCAN", "starting_structure": "a calculated one from the Alexandria database"}, "ground_state": {"method": "r²SCAN", "program": "our DFT code", "energy_above_hull_meV_per_atom": 77, "magnetic_order": "none"}, "repeats": [{"of": "a sum over the Fermi surface", "report": ["Fermi surface at 300 K, on the structure that our DFT code relaxed, by BoltzTraP2 on VASP's bands in r²SCAN without spin–orbit coupling.", "The plasma frequency is 4.49 eV in the ab plane and 1.74 along c, with a root mean square of 3.80. The root-mean-square velocity is 5.25 × 10⁵ m/s. On its own k-mesh and at 300 K, this sum has 0.32 states per eV and atom at the Fermi level.", "With one mean free path for all electrons, the resistivity times that path is 13.7 × 10⁻¹⁶ Ω m² in the ab plane and 91.0 along c, with a harmonic mean of 19.1.", "Each run chooses its own uniform k-mesh, which here has 3,388 points, so part of any difference from another run may be the mesh's."], "run_times": {"this_calculation": ["BoltzTraP2, band interpolation and Boltzmann transport, 3 runs (10 atoms, 7 bands): from 3 s (56 irreducible k-points) to 4 s (312 irreducible k-points) on 4 vCPUs, summing to 11 s."]}}], "notes_on_the_results": {"notes": ["The plasma frequency is 4.49 eV in the ab plane and 1.75 along c, with a root mean square of 3.81. On their own k-mesh, these sums have 0.32 states per eV and atom at the Fermi level.", "The resistivity times λ is 13.7 × 10⁻¹⁶ Ω m² in the ab plane and 90.9 along c, with a harmonic mean of 19.1."]}, "run_times": {"this_property": ["Our DFT code, r²SCAN single point with band energies (10 atoms, 256 k-points, bands at 56 k-points): 21 s on 4 vCPUs (Intel Xeon).", "Our DFT code, r²SCAN single point with band energies, 4 runs (10 atoms, 256 k-points): from 10 s (bands at 312 k-points) to 19 s (bands at 320 k-points) on 16 vCPUs, summing to 58 s.", "BoltzTraP2, band interpolation and Boltzmann transport, 3 runs (10 atoms, 7 bands): from 3 s (56 irreducible k-points) to 6 s (312 irreducible k-points) on 4 vCPUs (Intel Xeon), summing to 14 s.", "Together these used 18 vCPU-minutes."]}}